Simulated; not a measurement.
{"formula": "PbReO4F", "space_group": "C2/m", "property": "electric field gradients and quadrupole couplings", "method": {"name": "r²SCAN+rVV10", "program": "dft", "known_error": "In our tests on 74 crystals, 83 quadrupole couplings of various elements lay typically 10% from the measured ones, and within 25% four times in five, though small ones can be far off."}, "notes": ["The gradients are for atoms at rest. Vzz is the tensor's principal value of largest size. A coupling is the size of eQVzz/h, for the isotope's tabulated quadrupole moment Q (Stone, IAEA, INDC(NDS)-0833, 2021). A site's number counts its element's sites in the structure's order. The gradients are calculated with harder PAW data than usual, which can change the gradients at elements other than Re by about a tenth.", "Spin–orbit coupling is left out, which can move the gradients at and beside Pb and Re. In our tests it moved some heavy elements' by next to nothing, and Bi's in Bi₂Se₃ by over half.", "The remaining notes are on the crystal's structure and ground state.", "The gap in r²SCAN+rVV10 is typically 20 to 30% too narrow, by our tests.", "With spin–orbit coupling a gap in r²SCAN+rVV10 is usually too narrow, so it needn't be nearer the real one than the gap without."], "structure": {"cell": {"a": 9.666, "b": 7.869, "c": 7.353, "beta": 104.49}, "sites": [["Pb", "4i", 0.1902, 0, 0.1286], ["Re", "4i", 0.344, 0, 0.7171], ["O", "4i", 0.2303, 0, 0.4953], ["O", "4i", 0.4827, 0, 0.3007], ["O", "8j", 0.1824, 0.3223, 0.1549], ["F", "4i", 0.0338, 0, 0.8313]], "relaxed_in": "r²SCAN+rVV10", "starting_structure": "a calculated one from the Alexandria database"}, "values": {"sites": {"Pb": {"Vzz_1e21_V_per_m2": -26.4, "asymmetry": 0.38}, "Re": {"Vzz_1e21_V_per_m2": -8.0, "asymmetry": 0.02, "Vzz_axis": "towards a neighbouring O", "isotope": "187Re", "quadrupole_coupling_size_MHz": 375, "highest_NQR_line_MHz": 113}, "O1": {"Vzz_1e21_V_per_m2": 2.81, "asymmetry": 0.61, "isotope": "17O", "quadrupole_coupling_size_MHz": 1.74, "highest_NQR_line_MHz": 0.491}, "O2": {"Vzz_1e21_V_per_m2": 2.24, "asymmetry": 0.49, "isotope": "17O", "quadrupole_coupling_size_MHz": 1.39, "highest_NQR_line_MHz": 0.398}, "O3": {"Vzz_1e21_V_per_m2": 3.56, "asymmetry": 0.72, "isotope": "17O", "quadrupole_coupling_size_MHz": 2.2, "highest_NQR_line_MHz": 0.611}, "F": {"Vzz_1e21_V_per_m2": 5.16, "asymmetry": 0.55}}}, "ground_state": {"method": "r²SCAN+rVV10", "program": "dft", "energy_above_hull_meV_per_atom": 66, "magnetic_order": "none"}, "notes_on_the_results": {"notes": ["By Löwdin's projections, Re's d orbitals hold 4.59 electrons, and dxy + dx²−y² − (dxz + dyz)/2 − dz² is −0.02, with z along the axis of Vzz. These counts move charge from anions to cations, so they compare only between sites with like neighbours, and to about 0.03 electron. A positive imbalance makes Vzz more positive, but uneven p orbitals, which aren't counted, often outweigh it."]}, "run_times": {"this_property": ["r²SCAN+rVV10 single point with electric field gradients (14 atoms, 144 k-points, 800 eV cutoff): 54 s on 16 vCPUs (Intel Xeon).", "r²SCAN+rVV10 single point (14 atoms, 144 k-points): 14 s on 16 vCPUs (Intel Xeon).", "Together these used 18 vCPU-minutes."]}}